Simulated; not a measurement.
{"conductor": "TiSi2 (C54)", "space_group": "Fddd", "grain_boundary": "asymmetric 82° boundary (-1 3 -2)/(-1 0 1)", "guest": "Ti in place of Si", "series": ["Ti in place of Si at the asymmetric 82° boundary (-1 3 -2)/(-1 0 1) of TiSi2 (C54)", "9.93 guests per nm² at the asymmetric 82° boundary (-1 3 -2)/(-1 0 1) of TiSi2 (C54)"], "method_of_the_energies": "Plane-wave PAW DFT in our DFT code, at 0 K, without vibrations or spin–orbit coupling. The periodic cell has 180 atoms, and two boundaries about 16 Å apart, which an inversion makes alike. r²SCAN relaxed its atoms (to 0.015 eV/Å, on a coarser mesh, and without the program's test for saddles) and its third vector. The energies are single points on a mesh of 24 k-points in the whole zone, in a single layer along the normal, with a Gaussian smearing of 0.15 eV extrapolated to none, and with the search for lower electronic states on. Those in PBEsol and RPBE are on r²SCAN's structures, scaled evenly to each method's own bulk volume. The plane waves fade out smoothly around 450 eV in r²SCAN, 450 eV in PBEsol and 450 eV in RPBE. The segregation energy is the mean cost of moving a guest to the boundary from the perfect crystal, so a negative one favours the boundary. In the perfect crystal the guest is the same antisite, which needn't be the way in which the crystal takes up that excess. That cell is fixed, and has 144 sites and 66 k-points. Any of the host's formula units that are gained or lost count at the bulk's energy. The clean boundary has the same cutoffs and k-points.", "method_of_the_resistance": "Landauer transmission at zero bias between two semi-infinite perfect crystals, from plane-wave PAW DFT in our DFT code, in r²SCAN, PBEsol and LAK (the meta-GGA of Lebeda, Aschebrock and Kümmel), all on one structure. The junction's potential comes from a slab of 258 atoms, with about 15 Å or more of each crystal, k-points that span 38 Å or more, a Gaussian smearing of 0.1 eV and no search for lower electronic states. Each crystal's potential comes from a bulk run of its own. The plane waves fade out smoothly around 360 eV in r²SCAN, 330 eV in PBEsol and 570 eV in LAK. The conductance per area, G, is averaged over the electrons' energies at 300 K, with the atoms at rest, and is summed over 62 inequivalent k-points in r²SCAN, on a fixed mesh of 12×10. With G₁ and G₂ the perfect crystals' ballistic conductances, the specific resistance is 1/G − (1/G₁ + 1/G₂)/2, a formula that takes the arriving electrons' directions to be randomised. 1 fΩ m² is 10⁻¹⁵ Ω m². The junction is one boundary of the periodic cell, cut midway to the next on each side, and not relaxed again. The program's second, refined self-consistent run was left out.", "structure_found_by": "The clean boundary is the lowest that r²SCAN relaxed after a search on learned potentials. Each of its repeats was given 8 guests. 4 independent searches, and one more from their best, made 17,934 trials on the learned PET-MAD-XS, many with annealing, that varied the guests' places and the host's atoms. The learned PET-MAD ranked the best, and another learned potential annealed the lowest again. r²SCAN relaxed 18 candidates, and this is the lowest that ended soundly, as the relaxation's mesh ranked them. No larger repeat was tried, and the search kept the boundary to a layer about 10 Å thick. The host could rebuild, so the added resistance includes any change of the host's own form, and the segregation energy any gain that the clean boundary's search had missed. A guest here is one more Ti atom and one Si atom fewer, on no fixed site.", "tests": "For three lone O and C atoms at such boundaries in Ru and Cu, finer meshes at the boundary changed the segregation energy by at most 0.025 eV (2.5%). A finer sum over k-points, with 15 Å of each crystal in place of 11, changed the added resistance by at most 3% of itself. Thicker grains weren't tested with a guest. Without one, grains about 1.7 times as thick changed the resistance by 7% in MoSi2, by 4% in Cu and by under 2% in seven other conductors. On 15 ordered grain boundaries in 11 conductors, 25 Å of each crystal in the slab changed the resistance by at most 0.5%. As a second code, SIESTA with TBtrans repeated 21 of our smaller general boundaries and faults in PBEsol, on the same structures and by the same formula. Of those, 9 had guests, and all were drawn at random. Our DFT code's whole resistance differed from SIESTA's by a median 0.9%, and by at most 19%.", "lab_check": "We found no usable measurement of what a known amount of an impurity adds to a boundary's resistance. On elemental metals' clean boundaries this method missed its lab check, as in earlier studies, since real polycrystals resisted up to several times as much. These energies haven't been compared with measurements.", "geometry": {"chosen": "At random, from the boundaries with unlike planes on the two sides that fit a small periodic cell, are turned by over 15° and lie over 10° from a symmetric one. It stands for a general boundary, but isn't a draw from a real film's.", "lower grain": {"plane": "(-1 3 -2)", "along_x": "[-3 -1 0]"}, "upper grain": {"plane": "(-1 0 1)", "along_x": "[0 -1 0]"}, "disorientation_deg": 82, "that_smallest_equivalent_rotation's_axis_from_the_boundary's_normal_deg": 90, "largest_strain_of_either_grain_in_the_plane_percent": 0.24, "r²SCAN_lattice_constants_A": [4.779, 8.228, 8.521]}, "doubts": ["The added resistance includes any change of the host's own form, which wasn't told apart from the guests' effect.", "Some of these results are doubtful; see the notes after them."], "guests_per_nm2": 9.93, "Ti_atoms_beyond_the_formula's_per_nm2": 14.9, "segregation_energy_eV": {"r²SCAN": -1.36, "PBEsol": -1.26, "RPBE": -1.22}, "resistance": {"r²SCAN": {"specific_resistance_fOhm_m2": 3.36, "conductance_per_fOhm_m2": 0.2028, "perfect_crystal's_ballistic_conductance_per_fOhm_m2": {"lower grain": 0.629, "upper grain": 0.645}, "percent_of_channels_reflected": {"lower grain": 67.8, "upper grain": 68.6}, "percent_that_must_reflect_for_want_of_a_channel_at_the_same_wavevector_of_this_cell": {"lower grain": 8.0, "upper grain": 10.0}, "change_in_the_resistance_on_every_other_k_point_percent": -0.3}, "PBEsol": {"specific_resistance_fOhm_m2": 3.35, "conductance_per_fOhm_m2": 0.2031, "perfect_crystal's_ballistic_conductance_per_fOhm_m2": {"lower grain": 0.629, "upper grain": 0.645}, "percent_of_channels_reflected": {"lower grain": 67.7, "upper grain": 68.5}, "percent_that_must_reflect_for_want_of_a_channel_at_the_same_wavevector_of_this_cell": {"lower grain": 7.0, "upper grain": 10.0}, "change_in_the_resistance_on_every_other_k_point_percent": -0.5}, "LAK": {"specific_resistance_fOhm_m2": 3.33, "conductance_per_fOhm_m2": 0.2045, "perfect_crystal's_ballistic_conductance_per_fOhm_m2": {"lower grain": 0.634, "upper grain": 0.649}, "percent_of_channels_reflected": {"lower grain": 67.7, "upper grain": 68.5}, "percent_that_must_reflect_for_want_of_a_channel_at_the_same_wavevector_of_this_cell": {"lower grain": 8.0, "upper grain": 10.0}, "change_in_the_resistance_on_every_other_k_point_percent": -0.3}}, "its_range_across_methods_as_percent_of_their_mean": 0.9, "resistivity_that_one_such_boundary_across_a_line_every_10_nm_would_add_uOhm_cm": {"r²SCAN": 33.6, "PBEsol": 33.5, "LAK": 33.3}, "the_clean_boundary": {"r²SCAN_energy_J_m2": 1.03, "specific_resistance_fOhm_m2": {"r²SCAN": 2.01, "PBEsol": 2.01, "LAK": 1.97}}, "added_resistance": {"fOhm_m2": {"r²SCAN": 1.35, "PBEsol": 1.34, "LAK": 1.36}, "as_percent_of_the_clean": {"r²SCAN": 67.3, "PBEsol": 66.7, "LAK": 68.8}, "agreement": "Every method has the resistance rise.", "fOhm_m2_on_every_other_k_point": {"r²SCAN": 1.29, "PBEsol": 1.27, "LAK": 1.3}}, "the_boundary": {"about": "In r²SCAN, against the perfect crystal with as many atoms, so that the excess volume and the changes in pairs include the change of composition. An atom is disturbed if its dozen or so nearest neighbours lie, as a root mean square, over 0.25 Å from their places on either side, where one of the wrong element counts as missing. A guest's neighbours reach to 1.25 times its shortest bond to another element, allowing for the atoms' sizes.", "the_guest_in_the_bulk": {"sort": "in an atom's place", "neighbours_A": [["Si", 2.6], ["Si", 2.6], ["Ti", 2.62], ["Ti", 2.62], ["Si", 2.71], ["Si", 2.71], ["Si", 2.74], ["Ti", 2.77], ["Ti", 2.82], ["Ti", 2.82], ["Si", 3.05], ["Si", 3.05], ["Si", 3.19], ["Si", 3.19]], "Voronoi_volume_A3": 14.4, "Bader_charge_e": 1.01}, "with_the_guests": {"repeat's_area_A2": 80.5, "excess_volume_A3_per_A2": 0.56, "disturbed_atoms_per_nm2": 75.8, "thickness_of_their_layer_A": 12.6, "change_in_pairs_within_2.99_A_per_nm2": {"Si–Si": -55.9, "Si–Ti": 1.2, "Ti–Ti": 32.3}, "shortest_distances_A": {"Si–Si": {"here": 2.31, "in_the_bulk": 2.52}, "Si–Ti": {"here": 2.43, "in_the_bulk": 2.55}, "Ti–Ti": {"here": 2.65, "in_the_bulk": 3.19}}, "roomiest_hole's_distance_to_its_atoms_A": {"here": 2.08, "in_the_bulk": 1.74}}, "clean": {"repeat's_area_A2": 80.5, "excess_volume_A3_per_A2": 0.04, "disturbed_atoms_per_nm2": 29.8, "thickness_of_their_layer_A": 3.9, "change_in_pairs_within_2.99_A_per_nm2": {"Si–Si": 1.2, "Si–Ti": -9.9, "Ti–Ti": 3.7}, "shortest_distances_A": {"Si–Si": {"here": 2.42, "in_the_bulk": 2.52}, "Si–Ti": {"here": 2.44, "in_the_bulk": 2.55}, "Ti–Ti": {"here": 2.93, "in_the_bulk": 3.19}}, "roomiest_hole's_distance_to_its_atoms_A": {"here": 2.03, "in_the_bulk": 1.74}}}, "structure": {"repeat_in_the_plane_A": [[8.2465, 0.0, 0.0], [0.0123, 9.7648, 0.0]], "lower_crystal": {"fills_the_heights_below_A": 0.0, "vectors_A": [[-8.2465, 0.0, 0.0], [-0.0123, -9.7648, 0.0], [-2.0619, -4.3021, 1.0387]], "atoms_A": [["Ti", 4.113, 2.21, -2.596], ["Ti", 6.173, -0.23, -2.598], ["Si", 8.894, -3.237, -3.609], ["Si", 7.565, -2.105, -1.584], ["Si", 7.552, -1.406, -4.701], ["Si", 4.793, 0.945, -0.493]]}, "atoms_between_A": [["Si", 3.48, 8.795, 0.449], ["Si", 5.53, 6.353, 0.471], ["Ti", 0.02, 6.363, 0.482], ["Ti", 6.195, 8.815, 0.487], ["Si", 0.685, 8.813, 0.491], ["Si", 2.759, 6.373, 0.501], ["Si", 3.457, 2.096, 1.554], ["Si", 1.409, 4.521, 1.555], ["Ti", 6.171, 2.127, 1.591], ["Ti", 4.134, 4.55, 1.602], ["Si", 0.667, 2.132, 1.607], ["Si", 6.854, 4.577, 1.63], ["Si", 1.448, 7.51, 2.482], ["Si", 7.568, 0.246, 2.512], ["Ti", 2.073, 0.214, 2.526], ["Ti", 4.172, 7.532, 2.569], ["Si", 6.882, 7.554, 2.59], ["Si", 4.819, 0.216, 2.623], ["Si", 7.556, 3.233, 3.645], ["Ti", 0.044, 5.71, 3.645], ["Si", 2.771, 5.768, 3.707], ["Ti", 2.042, 3.336, 3.728], ["Si", 4.786, 3.302, 3.738], ["Si", 5.602, 5.8, 3.85], ["Ti", 0.082, 8.672, 4.471], ["Si", 2.845, 8.7, 4.567], ["Si", 3.393, 1.352, 4.63], ["Si", 5.715, 8.481, 4.658], ["Si", 0.768, 1.297, 4.694], ["Ti", 6.164, 1.318, 4.722], ["Si", 1.511, 6.854, 5.578], ["Si", 3.408, 4.531, 5.832], ["Ti", 6.116, 4.287, 5.851], ["Si", 0.526, 4.59, 5.904], ["Ti", 4.128, 6.921, 6.051], ["Si", 7.726, 2.369, 6.364], ["Ti", 7.384, 6.833, 6.432], ["Si", 4.566, 2.331, 6.557], ["Ti", 4.368, 9.621, 6.586], ["Ti", 2.025, 2.632, 6.648], ["Si", 7.045, 9.35, 6.688], ["Ti", 1.514, 9.263, 6.701], ["Ti", 1.853, 5.867, 7.934], ["Si", 5.682, 5.825, 7.977], ["Ti", 6.215, 1.374, 8.224], ["Ti", 7.666, 4.03, 8.283], ["Si", 0.552, 1.555, 8.334], ["Ti", 4.226, 3.902, 8.403], ["Si", 3.124, 8.229, 8.433], ["Ti", 3.161, 1.218, 8.758], ["Ti", 5.724, 8.299, 8.803], ["Si", 7.835, 6.493, 8.957], ["Si", 1.809, 3.493, 9.173], ["Ti", 0.146, 9.045, 9.213], ["Si", 3.2, 5.446, 10.128], ["Si", 5.445, 2.437, 10.327], ["Ti", 5.855, 5.136, 10.555], ["Si", 6.534, 0.226, 10.699], ["Ti", 8.102, 2.302, 10.727], ["Ti", 1.888, 7.625, 10.819], ["Ti", 0.661, 5.059, 10.873], ["Ti", 4.063, 0.033, 10.953], ["Si", 7.38, 7.398, 11.03], ["Si", 4.689, 7.377, 11.033], ["Si", 1.63, 0.531, 11.069], ["Ti", 3.236, 3.021, 11.278], ["Ti", 3.347, 5.996, 12.712], ["Ti", 7.994, 9.004, 12.907], ["Ti", 5.86, 1.576, 12.913], ["Si", 5.129, 4.073, 12.927], ["Si", 0.694, 6.485, 13.003], ["Ti", 6.195, 6.489, 13.076], ["Si", 2.512, 8.638, 13.077], ["Si", 3.184, 1.234, 13.097], ["Si", 1.914, 3.936, 13.097], ["Ti", 7.691, 4.058, 13.103], ["Si", 5.162, 8.835, 13.115], ["Si", 0.359, 1.671, 13.189], ["Ti", 3.719, 2.909, 14.989], ["Si", 4.527, 5.357, 15.044], ["Ti", 1.774, 0.442, 15.091], ["Si", 1.076, 7.761, 15.092], ["Si", 6.521, 2.828, 15.101], ["Si", 7.22, 0.436, 15.105], ["Si", 4.581, 0.457, 15.139], ["Ti", 1.722, 5.322, 15.179], ["Si", 7.186, 5.307, 15.192], ["Si", 6.629, 7.793, 15.196], ["Ti", 3.866, 7.791, 15.196], ["Si", 0.96, 2.889, 15.197]], "upper_crystal": {"fills_the_heights_above_A": 16.169, "vectors_A": [[0.0062, 4.8824, 0.0], [-8.2465, 0.0, 0.0], [4.1222, -1.1683, 2.0842]], "atoms_A": [["Ti", 5.875, 13.931, 17.212], ["Ti", 7.932, 11.49, 17.211], ["Si", 11.332, 9.049, 17.212], ["Si", 8.651, 9.049, 17.211], ["Si", 10.716, 11.49, 17.211], ["Si", 5.15, 11.49, 17.211]]}}, "notes_on_the_results": {"doubts": ["Fewer than two of the independent searches ended on a form that r²SCAN puts within 0.03 J/m² of this one, so a lower one may well exist.", "Atoms in the middle between the two boundaries lie up to 0.2 Å from the crystal's sites, so the junction is strained where it meets the perfect crystals, and a longer cell may give other values.", "The disturbed atoms spread over 13 Å, which leaves on average only 4 Å of undisturbed crystal between one boundary and the next, so thicker grains may give other values."]}, "run_times": ["search for the boundary's low forms, on the learned potentials PET-MAD-XS and PET-MAD, 5 runs: 5,450 to 5,481 s each on 32 vCPUs (AMD EPYC, Intel Xeon).", "anneals by molecular dynamics, and relaxations with a learned potential, and not DFT, 2 runs (174 to 180 atoms): 531 to 793 s each on one shared H100.", "r²SCAN relaxation of a form of the boundary, in our DFT code, 18 runs (174 to 180 atoms): 11 to 19 s each on one H100.", "r²SCAN relaxation of the guest in the perfect crystal, in our DFT code (144 atoms): 14 s on one H100.", "r²SCAN single point of the perfect supercell, in our DFT code (144 atoms): 38 s on 16 vCPUs (AMD EPYC).", "r²SCAN single point of the guest in the perfect crystal, in our DFT code (144 atoms): 55 s on one H100.", "r²SCAN single point of the perfect supercell, in our DFT code (144 atoms): 354 s on 32 vCPUs (AMD EPYC).", "PBEsol relaxation of the bulk, in our DFT code (6 atoms): 30 s on 16 vCPUs (AMD EPYC).", "PBEsol single point of the guest in the perfect crystal, in our DFT code (144 atoms): 31 s on one H100.", "PBEsol single point of the perfect supercell, in our DFT code (144 atoms): 306 s on 32 vCPUs (Intel Xeon).", "RPBE relaxation of the bulk, in our DFT code (6 atoms): 29 s on 16 vCPUs (AMD EPYC).", "RPBE single point of the guest in the perfect crystal, in our DFT code (144 atoms): 34 s on one H100.", "RPBE single point of the perfect supercell, in our DFT code (144 atoms): 23 s on one H100.", "r²SCAN single point of the bicrystal with its guests, in our DFT code (180 atoms): 74 s on one H100.", "r²SCAN single points of the grains' perfect crystals, in our DFT code (6 atoms): 16 s on one H200.", "PBEsol single point of the bicrystal with its guests, in our DFT code (180 atoms): 23 s on one H100.", "PBEsol single points of the grains' perfect crystals, in our DFT code (6 atoms): 14 s on one H200.", "RPBE single point of the bicrystal with its guests, in our DFT code (180 atoms): 28 s on one H100.", "RPBE single points of the grains' perfect crystals, in our DFT code (6 atoms): 15 s on one H200.", "r²SCAN single point of the bicrystal, in our DFT code (180 atoms): 30 s on one H200.", "PBEsol single point of the bicrystal, in our DFT code (180 atoms): 22 s on one H200.", "RPBE single point of the bicrystal, in our DFT code (180 atoms): 23 s on one H200.", "r²SCAN transmission in our DFT code, 2 runs (258 atoms): 66 to 86 s each on one H100.", "PBEsol transmission in our DFT code, 2 runs (258 atoms): 71 to 87 s each on one H100.", "LAK transmission in our DFT code, 2 runs (258 atoms): 111 to 135 s each on one H100."]}